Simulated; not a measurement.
{"material": "amorphous Sn₄₃Ga₃₆In₂₁ oxide", "nominal_atomic_percent": {"Ga": 13.26, "In": 7.73, "O": 63.17, "Sn": 15.84}, "how_its_cells_were_made": "The learned potential PET-MAD-S 1.6 cooled 6 melts of about 101 atoms (starting temperature 3400 to 3800 K) at 76 to 83 K/ps, with its pressure corrected to DFT's, to 45% of their starting temperature, and then to 300 K in a few ps. VASP, in r²SCAN+rVV10 without spin, then relaxed each glass's atoms and volume at 0 K. Springs kept the hot anions from pairing. So fast a quench leaves more disorder than a real glass has, and the composition may really crystallise or unmix.", "cell": "Number 4 of 6. One cell's values scatter about the glass's.", "atoms_in_the_cell": {"Ga": 12, "In": 8, "O": 62, "Sn": 16}, "structure": {"method": "A learned potential's quench, last relaxed in r²SCAN+rVV10 by our DFT code.", "cubic_cell_side_angstrom": 10.766, "positions_angstrom": {"Ga": [[3.33, 8.32, 4.55], [6.78, 2.33, 0.03], [6.09, 7.03, 5.93], [0.72, 8.12, 5.74], [3.93, 1.85, 0.76], [3.57, 2.84, 3.88], [4.71, 0.73, 9.12], [9.75, 1.11, 0.79], [1.45, 2.47, 5.97], [8.77, 6.15, 4.54], [4.29, 8.7, 7.62], [7.45, 5.1, 9.39]], "In": [[2.06, 6.98, 1.4], [8.46, 4.23, 1.9], [4.75, 0.65, 5.85], [1.32, 5.38, 7.74], [8.3, 9.51, 4.87], [4.1, 6.28, 9.38], [7.13, 9.64, 10.7], [6.17, 3.91, 5.0]], "O": [[1.63, 3.19, 3.73], [7.69, 2.99, 3.92], [0.22, 1.36, 5.07], [7.68, 8.02, 1.06], [10.4, 6.53, 5.34], [3.04, 1.79, 5.36], [3.03, 4.64, 8.63], [5.39, 9.95, 8.39], [8.34, 7.73, 3.58], [7.19, 5.67, 5.31], [6.84, 0.06, 5.86], [8.66, 0.66, 3.98], [9.26, 3.65, 6.41], [3.57, 3.19, 1.94], [10.42, 4.7, 8.82], [3.38, 8.22, 9.17], [9.14, 10.16, 0.74], [3.61, 0.24, 10.58], [5.64, 4.91, 9.26], [7.99, 6.21, 8.09], [5.2, 7.72, 4.4], [4.51, 4.48, 3.84], [6.86, 0.72, 9.81], [8.23, 2.01, 1.37], [1.76, 8.91, 0.53], [3.97, 9.48, 6.0], [1.41, 4.34, 5.97], [6.82, 9.89, 3.18], [8.03, 9.42, 8.77], [9.91, 8.98, 6.36], [5.67, 1.19, 1.39], [5.29, 1.82, 4.14], [7.86, 3.26, 9.35], [6.45, 6.04, 2.49], [10.46, 4.08, 0.89], [10.31, 1.65, 9.87], [0.29, 1.45, 2.07], [3.25, 8.24, 2.67], [2.78, 0.37, 2.57], [1.23, 10.23, 8.66], [2.13, 2.4, 0.06], [0.76, 2.39, 7.7], [6.46, 3.8, 1.2], [3.95, 6.08, 0.73], [4.96, 2.48, 10.04], [10.11, 7.7, 9.4], [3.27, 1.62, 8.25], [8.85, 1.24, 7.26], [10.59, 7.02, 1.44], [7.44, 8.21, 6.3], [1.32, 7.46, 7.45], [5.3, 8.95, 1.0], [9.68, 4.88, 3.52], [4.8, 4.05, 6.43], [1.75, 5.26, 2.42], [5.68, 1.67, 7.57], [1.5, 6.39, 10.1], [8.39, 5.53, 0.17], [10.37, 9.48, 3.32], [1.71, 9.49, 4.85], [2.1, 6.93, 4.86], [4.92, 7.01, 7.33]], "Sn": [[3.45, 9.69, 1.31], [6.28, 8.0, 2.62], [10.31, 5.86, 10.5], [1.51, 1.31, 9.23], [9.58, 2.9, 8.32], [6.89, 1.17, 2.99], [9.43, 8.53, 1.89], [4.57, 3.41, 8.22], [9.06, 2.05, 5.31], [0.99, 0.14, 3.58], [0.95, 5.3, 4.27], [1.32, 3.28, 1.72], [4.95, 4.88, 1.92], [8.86, 7.93, 7.77], [7.21, 0.22, 7.8], [1.32, 8.39, 9.31]]}}, "density": {"method": "The volume that VASP's r²SCAN+rVV10 gave after the learned potential's quench.", "known_error": "It was 4% from the measured density (root mean square) in 45 oxide glasses and dense films.", "g_per_cm3": 6.18}, "thermal_conductivity": {"method": "Calculated by the harmonic theory of Allen and Feldman, in r²SCAN+rVV10 without spin, by our plane-wave PAW DFT code. That relaxed the cell's atoms again at its volume, to 0.003 eV/Å, and found its force constants by perturbation theory, at 500 eV and Γ. They were interpolated to 4×4×4 wavevectors, with the long-ranged forces of the Born charges. A mode's diffusivity sums its couplings to the others by the heat flux, and we gave that sum's delta function a Gaussian's standard deviation of 1.1 meV, which is four spacings of the lower half of the modes. The modes have Bose–Einstein statistics, and the structure is frozen at every temperature. Anharmonicity, the long free paths of sound waves, any electrons' heat and a film's interfaces are left out.", "known_error": "It usually reads low, and it failed its check on films. For about 55 bulk oxide glasses at room temperature, it gave a median 0.8 of the measured value, and 0.65 to 1.1 for eight in ten. About a quarter of those were measured as diffusivities, which we multiplied by our own heat capacities. For 19 oxide and nitride films the median was 0.8 too, but that range was 0.5 to 1.6, and it predicted the changes between one laboratory's films no better than assuming none. In–Zn and In–Ga–Zn oxides read 0.45 to 0.75, and no oxide of Hf or Zr could be checked. Other temperatures are nearly unchecked, and the cold values can be much lower still, as Si₃N₄'s was at 100 K.", "at_300_k_w_per_m_k": 0.779, "along_x_y_and_z_at_300_k_w_per_m_k": [0.793, 0.764, 0.781], "by_temperature_w_per_m_k": {"100 K": 0.429, "150 K": 0.567, "200 K": 0.663, "250 K": 0.731, "300 K": 0.779, "400 K": 0.839, "500 K": 0.872, "600 K": 0.891}}, "dielectric_response": {"method": "Perturbation theory in r²SCAN+rVV10 by our DFT code, on a shifted 2×2×2 mesh, with the ions' part from the harmonic modes at Γ. One soft mode can dominate that part in a cell.", "known_error": "These weren't themselves checked against measurements. In 356 oxide cells both constants were a median 2% above those of a method in VASP, whose static constant erred by about 25% against measured oxides. That one was 1.6 to 1.8 times too high for five of nine films with much La or Zr, and only 0.4 to 0.6 of the four highest measured constants, those of Nb₂O₅, SrTa₂O₆, LaLuO₃ and a bismuth borate.", "electronic_dielectric_constant": 4.11, "static_dielectric_constant": 14.1, "mean_born_charges_e": {"Ga": 3.05, "In": 3.3, "O": -2.05, "Sn": 4.01}}, "run_times": ["r²SCAN+rVV10 relaxation, perturbation theory with a field and Allen–Feldman sums in our DFT code (98 atoms): 692 s on 16 vCPUs (AMD EPYC)."]}